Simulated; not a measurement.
{"formula": "CoCr2O4", "space_group": "Fd-3m", "property": "band gap", "method": {"name": "HSE06, without phonons or spin–orbit coupling", "program": "dft", "known_error": "In our tests on 44 magnetic insulators of 3d metals, HSE06 missed the measured gap, mostly an edge of absorption, by 0.7 eV on average, and was usually too wide."}, "notes": ["The least direct gap is taken within one spin.", "HSE06's band edges were sought on its k-mesh, at points where the ground state's bands lie at or near their edges, and where its own levels pointed to a narrower gap. So a place that symmetry doesn't fix is usually taken from those bands, and is only rough.", "Excitations within a partly filled d shell can absorb light far below this gap.", "Coordinates of k are in the reciprocal axes of the conventional cell.", "The remaining notes are on the crystal's structure and ground state.", "r²SCAN+U can choose the wrong magnetic order, or give one to a crystal that really has none."], "values": {"band_gap_eV": 3.88, "gap_type": "indirect, but nearly direct", "valence_top_at": "near k = (0.75, 0.25, 0.25)", "conduction_bottom_at": "near k = (0.95, 0, 0)", "least_direct_gap_eV": 3.91, "least_direct_gap_at": "near k = (0.95, 0, 0)", "sizes_of_the_largest_moments_within_atomic_spheres_μB": {"Co": 2.5, "Cr": 2.47}}, "measured": ["Measured: band gap 2.5 eV (single crystal, 10 K, optical conductivity onset from reflectivity)."], "structure": {"origin_choice": 2, "cell": {"a": 8.351}, "sites": [["Co", "8a", 0.125, 0.125, 0.125], ["Cr", "16d", 0.5, 0.5, 0.5], ["O", "32e", 0.2619, 0.2619, 0.2619]], "relaxed_in": "r²SCAN+U (U = 2.3 eV on Co and 1 eV on Cr)", "starting_structure": "a measured one from the Crystallography Open Database"}, "ground_state": {"method": "r²SCAN+U", "program": "dft", "energy_above_hull_meV_per_atom": 0, "band_gap_eV": 2.66, "magnetic_order": "ferrimagnetic"}, "notes_on_the_results": {"notes": ["Both edges belong to the majority spin."]}, "run_times": {"this_property": ["HSE06 single point with band energies (14 atoms, 4×4×4 k-mesh, bands at 2 k-points, spin-polarised): 41 s on 16 vCPUs (AMD EPYC)."]}}